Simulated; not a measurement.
{"formula": "BaCuAl", "space_group": "P2_13", "property": "optical response and colour of a metal", "method": {"name": "r²SCAN", "program": "dft", "known_error": "In our tests on 21 metals, its reflectance near 633 nm missed the measured one by 4 percentage points in the median, but by 19 to 28 in copper, TiN and AuAl₂, and in an earlier test by 38 in VN."}, "notes": ["The spectrum is that of independent particles, without local fields or spin–orbit coupling. The free electrons' damping isn't calculated, but taken as 0.1 eV. The transitions between bands are smeared by 0.1 eV, and their lifetimes, which would smooth peaks and dips, are left out.", "A reflectance is a flat surface's at normal incidence, and the colour is that of its mirror reflection in daylight. They and ε are means over polarisations. The film is free-standing and has that mean ε, and the sunlight is AM1.5G. The sphere is far smaller than the wavelength, and a value for a range is a mean over photon energy. The dip is the lowest clear local minimum from 390 to 750 nm, and its place is only rough.", "r²SCAN puts the filled d bands of Cu too high, so any transitions from them begin too low, in a true metal by some tenths of an eV.", "The lowest plasmon is taken as the first energy at which ε₁ rises through zero with an ε₂ under 2, or under 5 if that zero is sharp. The strongest peak of energy loss can lie far higher. Over 8 eV ε₁ often grazes zero, so the plasmon can be many eV wide, and another zero could have counted. Its energy hasn't been tested against measurement."], "values": {"unscreened_plasma_energy_of_free_electrons_eV": 1.58, "lowest_plasmon_eV": 10.03, "interband_onset_eV": null, "reflectance_percent": {"450 nm": 52, "550 nm": 60, "633 nm": 60, "650 nm": 61}, "permittivity_at_633_nm": {"ε1": -5.9, "ε2": 20}, "dip_in_reflectance": {"wavelength_nm": 410, "reflectance_percent": 42}, "interband_ε2": {"0.5 eV": 40, "0.75 eV": 35, "1 eV": 30, "1.25 eV": 32, "1.5 eV": 35, "2 eV": 19, "3 eV": 8.5, "5 eV": 2.6}, "plasmonic_quality_−ε1/ε2_at_633_nm": 0.29, "colour_CIELAB": {"L*": 82, "a*": -4, "b*": 8, "C*": 9}, "sunlight_absorbed_by_an_opaque_piece_percent": 42, "daylight_through_a_10_nm_film_percent": 26, "absorption_of_a_small_sphere_in_water_um2_per_um3": {"400 to 700 nm": 22, "700 to 1350 nm": 4.1}, "mean_interband_ε2_from_800_to_2500_nm": 33}, "structure": {"cell": {"a": 6.838}, "sites": [["Ba", "4a", 0.1011, 0.1011, 0.1011], ["Cu", "4a", 0.8405, 0.8405, 0.8405], ["Al", "4a", 0.4014, 0.4014, 0.4014]], "relaxed_in": "r²SCAN", "starting_structure": "a calculated one from the Alexandria database"}, "ground_state": {"method": "r²SCAN", "program": "dft", "energy_above_hull_meV_per_atom": 36, "magnetic_order": "none"}, "notes_on_the_results": {"notes": ["The mean ε₁ first rises through zero at 0.14 eV, but with an ε₂ of 101 that is too damped to count as a plasmon. The lowest zero that is sharp, or has little loss, is the plasmon at 10.03 eV.", "Up to 8 eV, the mean ε₂ of the transitions between bands has local peaks of 35 at 1.4 eV and 2.9 at 6.3 eV. It is already over 1 at 0.3 eV, the lowest energy that is looked at, so no onset is given. A clear window, in which it stays under 1 just above the plasmon, is looked for only where the plasmon lies under 5 eV.", "Between 0.5 and 5 eV, a small sphere of it in water absorbs with its most prominent peak at 4.96 eV, where its cross-section for each volume is 187 μm² per μm³ and ε is −2.8 + 2.6i. The sphere's plasmon needs ε₁ near −3.5 and a small ε₂."]}, "run_times": {"this_property": ["r²SCAN single point with independent-particle optics (12 atoms, 250 k-points, 173 bands, k·p interpolation between the k-points): 2.0 min on 4 vCPUs (AMD EPYC)."]}}